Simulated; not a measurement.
{"step": "cyclo[CH(SiI)CHCHCHCH]* → cyclo[CH(Si)CHCHCHCH]* + I*", "face": "CsCl-type RuSi(110)", "about": "Part of a network of reactions for the thermal atomic layer deposition of RuSi on itself. The slab was cut from the crystal at rev-vdW-DF2's lattice (a = 2.931 Å), and is 6.3 Å thick, with its lowest 50% of atoms held and Ru and Si outermost. In rev-vdW-DF2 it had the lowest surface energy of 8 endings of 5 low-index faces that aren't polar, each in its smallest cell, at chemical potentials midway between those of the film's equilibria with its two neighbouring solids. In rev-vdW-DF2's tests of this slab with Cl, CO and an adatom, a finer k-mesh than the energies' moved an energy of adsorption by up to 0.03 eV (1.5%), a wider cell (where the site was the same) by 0.02 eV (1.1%), and more held layers by 0.04 eV (2.2%), where the percentages are of those energies' mean size. The film is taken to be this form of the crystal, though it may grow in another, or be amorphous.", "method": "Plane-wave PAW DFT in our DFT code. rev-vdW-DF2 made the structures and vibrations, from starts that learned potentials proposed, and r²SCAN+rVV10, optB88-vdW and RPBE are single points on those structures. optB88-vdW is close kin to rev-vdW-DF2, so their agreement shows little, and RPBE has no dispersion, so it binds large fragments too weakly. A star marks what is adsorbed. Each fragment is alone in its cell on a clean face, where a film that grows is crowded and rough. Energies are electronic, with no zero-point energy unless they say so. The slab is Ru32Si32, with its lowest 32 atoms held, in a cell of 0.97 nm² by 22.5 Å, with a dipole correction. Its k-mesh is 2×2 shifted for structures and 3×3 for energies, which are extrapolated from a Gaussian smearing of 0.2 eV. Each energy had a search for lower electronic states. rev-vdW-DF2's also tested for a magnet, and the other methods have spin only where it found one. Wavenumbers are with the slab held still, so by the reduced mass the stretch of a bond to one of its atoms is too low, by up to about half where that atom is much the lighter. Reactants and products are each at their lowest found, and apart, from runs that aren't among those timed here. Atoms count as bonded within 1.22 times the sum of their covalent radii plus 0.1 Å, and hollows of different stacking aren't told apart.", "search": "The learned potential PET-MAD began 18 scans and 40 guesses with the bonds half made, and refined the lowest, which it also tried at 24 other places. Another learned potential climbed from 32 copies of the lowest tops. A second search began from a low pose of cyclo[CH(SiI)CHCHCHCH]* that DFT had relaxed, and DFT also tried pulling that apart. DFT tried 1 of the lowest paths, and a lower one may exist. Moves between sites and conformers are taken to be faster than the step. One calculator jumped between all these structures, which is the likely cause of any warning on its trajectory's energy.", "known_errors": ["Against 15 barriers of small molecules on Ru, Rh, Ir and NiAl, derived from measurements (three are those of functionals that match molecular beams, one of them RPBE), the mean absolute error was 0.41 eV (46% of the mean size) in rev-vdW-DF2, 0.50 (55%) in r²SCAN+rVV10, 0.35 (39%) in optB88-vdW and 0.16 (18%) in RPBE. On average rev-vdW-DF2 put the 7 from the gas 0.56 eV (77%) too low, the 5 splittings on the surface 0.29 eV (31%) too low and the 3 recombinations 0.28 eV (22%) too high. In rev-vdW-DF2, 29 differences between them of over 0.2 eV (0.87 on average) were 58% off, and 86% had the right sign. So rev-vdW-DF2 missed our pass mark (0.2 eV and 25%, with differences under 50% off and 85% right in sign). RPBE met it. Trends between faces are barely tested. No measured case had a halogen, a precursor or a large ligand, or was on Mo or a silicide.", "A random 162 steps were searched again on PET-MAD alone, about three times as hard and from another seed. In rev-vdW-DF2 its top was over 0.1 eV lower (about 14% of a typical barrier) in 24, and that much higher in 11. Only 10 of the lower ones were converged saddles that lead to the products, and those were at most 0.5 eV lower.", "As a test of the program alone, VASP made r²SCAN+rVV10 single points on the same structures for 1099 steps of smaller fragments without spin. Its barriers differed from our DFT code's by a mean 0.004 eV (0.6% of their mean size), and by at most 0.03."], "outcome": "The top is a saddle that was converged on DFT's forces, with a negative curvature along its mode. DFT relaxations from its two sides gave the structures before and after it. Those could stop at 0.05 eV/Å, so either may be a shelf and no true minimum. It's the highest point of a path of several stages, not all of which DFT followed. This stage only stretches the bond past its limit, and the step then ends over a later saddle, 0.01 eV lower in rev-vdW-DF2.", "top_above_the_reactants_eV": {"rev-vdW-DF2": 0.37, "r²SCAN+rVV10": 0.46, "optB88-vdW": 0.43, "RPBE": 0.72, "range": "0.35 eV, 71% of their mean size (0.09 eV without RPBE)"}, "reaction_energy_eV": {"rev-vdW-DF2": 0.04, "r²SCAN+rVV10": 0.08, "optB88-vdW": 0.12, "RPBE": 0.3, "range": "0.26 eV, 193% of their mean size (0.08 eV without RPBE)", "signs": "agree"}, "rates": {"about": "By transition-state theory, at kT/h over the highest in free energy of the top and the two sides, with no tunnelling, diffusion or count of equivalent paths. Where two fragments meet, a constant is per site, and is to be multiplied by both coverages. The adsorbate's atoms vibrate harmonically on a rigid slab, with imaginary modes and those under 50 cm⁻¹ raised to that, which understates the entropy of what is loosely bound.", "°C": [200, 300, 400], "forward": {"rev-vdW-DF2_zero_point_change_to_the_top_eV": -0.01, "rev-vdW-DF2_prefactor_over_the_top_at_300_°C_per_s": "1.7e+12", "log10_rate_constant_per_s": {"rev-vdW-DF2": [8.4, 9.1, 9.6], "r²SCAN+rVV10": [7.4, 8.3, 8.9], "optB88-vdW": [7.7, 8.5, 9.1], "RPBE": [4.6, 6.0, 6.9], "range": [3.8, 3.1, 2.7], "range_without_RPBE": [1.0, 0.8, 0.7]}}, "backward": {"rev-vdW-DF2_zero_point_change_to_the_top_eV": 0.0, "rev-vdW-DF2_prefactor_over_the_top_at_300_°C_per_s": "1.8e+12", "log10_rate_constant_per_s": {"rev-vdW-DF2": [8.7, 9.3, 9.8], "r²SCAN+rVV10": [8.1, 8.9, 9.4], "optB88-vdW": [8.9, 9.5, 9.9], "RPBE": [7.7, 8.5, 9.1], "range": [1.2, 1.0, 0.8], "range_without_RPBE": [0.8, 0.6, 0.5]}}}, "in_rev-vdW-DF2": {"apart": {"cyclo[CH(SiI)CHCHCHCH]*": "Si to 2 Ru and 1 Si; C to 1 Ru (×4)", "I*": "I to 2 Ru", "cyclo[CH(Si)CHCHCHCH]*": "Si to 2 Ru and 1 Si; C to 1 Ru (×4)"}, "along_the_path": {"before": {"eV_against_the_top_on_the_structures_mesh": -0.14, "parting_I1–Si2_Å": 2.61, "bonded": "I to 1 Ru; Si to 2 Ru and 1 Si; C to 1 Ru (×4)"}, "top": {"eV_against_the_top_on_the_structures_mesh": 0.0, "parting_I1–Si2_Å": 3.07, "bonded": "I to 2 Ru; Si to 2 Ru and 1 Si; C to 1 Ru (×4)"}, "after": {"eV_against_the_top_on_the_structures_mesh": -0.02, "parting_I1–Si2_Å": 3.39, "bonded": "I to 2 Ru; Si to 2 Ru and 1 Si; C to 1 Ru (×4)"}}, "at_the_top": {"bonds_to_the_slab_Å": {"I1–Ru(s)": [2.78, 3.15], "Si2–Ru(s)": [2.38, 2.53], "Si2–Si(s)": [2.47], "C5–Ru(s)": [2.32], "C7–Ru(s)": [2.28], "C9–Ru(s)": [2.28], "C11–Ru(s)": [2.32]}, "own_bonds_Å": {"I1–Si2": 3.07, "Si2–C3": 1.97, "C3–C5": 1.52, "C5–C7": 1.42, "C7–C9": 1.49, "C3–C11": 1.52, "C9–C11": 1.42}, "bader_charge_e": -0.21, "bader_charges_e": {"I1": -0.27, "Si2": 0.85, "C3": -0.57, "C5": -0.12, "C7": -0.12, "C9": -0.12, "C11": -0.12}, "work_function_eV": {"clean": 5.14, "with_it": 4.27}, "d_band_centre_of_the_bonded_atoms_when_clean_eV": -1.33, "largest_move_of_a_slab_atom_Å": 0.21, "wavenumbers_cm-1": "27i 42 104 141 147 176 230 242 265 333 359 396 572 621 742 758 798 803 868 912 916 959 963 1038 1045 1054 1149 1225 1297 1320 1372 2855 3077 3085 3094 3100", "structure_Å": "I1 0.00 0.00 2.52; Si2 2.35 1.83 1.78; C3 3.73 0.64 2.53; H4 3.59 0.73 3.63; C5 5.16 1.08 2.23; H6 5.54 2.02 2.62; C7 5.98 -0.08 2.14; H8 7.01 -0.13 2.48; C9 5.10 -1.28 2.13; H10 5.45 -2.25 2.48; C11 3.74 -0.85 2.21; H12 2.95 -1.49 2.59; Ru(s) 0.81 0.89 0.02; Ru(s) -0.81 -1.48 -0.13; Si(s) 3.43 0.83 -0.20; Ru(s) 2.54 3.30 -0.08; Ru(s) 5.91 0.83 0.05; Ru(s) 4.24 -1.49 0.03"}}, "run_times": ["a search for a fragment's poses with the learned potential PET-MAD (76 atoms): 461 s on 16 vCPUs (Intel Xeon).", "a search for a step's saddles with the learned potential PET-MAD, 2 runs (76 atoms): 633 to 714 s each on 16 vCPUs (AMD EPYC, Intel Xeon).", "rev-vdW-DF2 search for a saddle and its ends in our DFT code, with the learned potential PET-MAD choosing the steps, 6 runs (76 atoms): 279 to 1,328 s each on 16 vCPUs (AMD EPYC, Intel Xeon).", "rev-vdW-DF2 relaxation of a slab in our DFT code (64 atoms): 22 s on 16 vCPUs (AMD EPYC).", "rev-vdW-DF2 single point on a slab in our DFT code, with a search for lower electronic states, 3 runs (64 to 76 atoms): 13 to 188 s each on 16 vCPUs (AMD EPYC).", "r²SCAN+rVV10 single point on a slab in our DFT code, with a search for lower electronic states, 2 runs (64 to 76 atoms): 57 to 144 s each on 16 vCPUs (AMD EPYC, Intel Xeon).", "optB88-vdW single point on a slab in our DFT code, with a search for lower electronic states, 2 runs (64 to 76 atoms): 25 to 40 s each on 16 vCPUs (AMD EPYC).", "RPBE single point on a slab in our DFT code, with a search for lower electronic states, 2 runs (64 to 76 atoms): 15 to 29 s each on 16 vCPUs (AMD EPYC).", "searches for saddles and their ends with a learned potential, and not DFT (76 atoms): 29 s on one shared H100.", "rev-vdW-DF2 force constants of an adsorbate by finite differences in our DFT code, 2 runs (76 atoms): 347 to 532 s each on 16 vCPUs (AMD EPYC, Intel Xeon)."]}